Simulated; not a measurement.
{"formula": "Ag2SnTe2", "space_group": "Pm", "property": "spin–orbit splittings at the band edges", "method": {"name": "r²SCAN with spin–orbit coupling", "program": "dft", "known_error": "In our tests on 11 semiconductors with no atom heavier than tellurium, r²SCAN's split-off energies were typically 5% under the measured ones (in Carrier and Wei, arXiv:cond-mat/0403409), while its gaps are usually too narrow, and its spin splittings have had only one test against measurement (Sakano et al., arXiv:1205.3005)."}, "notes": ["The bands, and so the gap, were made self-consistent with spin–orbit coupling, with no atom moved.", "Coordinates of k are in the reciprocal axes of the conventional cell.", "The remaining notes are on the crystal's structure and ground state.", "The ground state's two gaps alone don't show whether spin–orbit coupling has inverted the bands.", "r²SCAN+rVV10 puts Cu's and Ag's filled d levels too high, so such a compound's gap is typically 0.6 to 1.1 eV too narrow, and can close.", "With spin–orbit coupling a gap in r²SCAN+rVV10 is usually too narrow, unless the bands are inverted, so it needn't be nearer the real one than the gap without."], "caution": "Some of these results are doubtful; see the notes after them.", "structure": {"cell": {"a": 4.322, "b": 4.471, "c": 7.484, "beta": 106.1}, "sites": [["Ag", "1a", 0, 0, 0], ["Ag", "1b", 0.4829, 0.5, 0.9657], ["Sn", "1a", 0.7437, 0, 0.4204], ["Te", "1a", 0.3459, 0, 0.7318], ["Te", "1b", 0.081, 0.5, 0.2558]], "relaxed_in": "r²SCAN+rVV10", "starting_structure": "a calculated one from the Alexandria database"}, "values": {"r²SCAN_gap_without_the_coupling_eV": 0.44, "r²SCAN_gap_with_the_coupling_eV": 0.25, "valence_top_at": "near k = (0.26, 0.07, −0.13)", "conduction_bottom_at": "near k = (0.41, 0.24, −0.69)", "valence_spin_splitting_meV": 140, "conduction_spin_splitting_meV": 210}, "ground_state": {"method": "r²SCAN+rVV10", "program": "dft", "energy_above_hull_meV_per_atom": 91, "magnetic_order": "none"}, "notes_on_the_results": {"notes": ["In so narrow a gap the coupling may have inverted the bands, which this calculation doesn't check.", "Without the coupling, neither edge is a threefold level that lies clear of the other bands, so no split-off energy is given.", "Spins at the valence edge: the band's two branches lie 144 meV apart. The edge is a valley away from the k-points at which time reversal makes them meet, so it has no linear coefficient. Of such points the band comes nearest to the edge at Γ, 194 meV lower, near which its branches part by 2αk, with α of 0.32 eV Å along [0 1 0] and next to nothing across it.", "Spins at the conduction edge: the band's two branches lie 207 meV apart. The edge is a valley away from the k-points at which time reversal makes them meet, so it has no linear coefficient. Of such points the band comes nearest to the edge at the zone-boundary point k = (0.5, 0.5, 0), 317 meV higher, near which its branches part by 2αk, with α of 1.41 eV Å along [0 1 0] and next to nothing across it."]}, "run_times": {"this_property": ["r²SCAN single point, 2 runs (5 atoms): 6 s (75 k-points) and 14 s (270 k-points) on 4 vCPUs (AMD EPYC).", "r²SCAN single point with band energies, 5 runs (5 atoms, 168 k-points): from 10 s (bands at 11 k-points) to 22 s (bands at 261 k-points) on 4 vCPUs (AMD EPYC), summing to 70 s.", "r²SCAN+SOC single point with band energies (5 atoms, 108 k-points, with a search for the band edges over many further k-points): 27 s on 16 vCPUs (AMD EPYC).", "Together these used 13 vCPU-minutes."]}}